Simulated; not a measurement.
{"formula": "Li2S", "space_group": "Fm-3m", "property": "lattice thermal conductivity", "of": {"temperature_K": 300}, "method": {"name": "the phonons' Boltzmann equation with three-phonon, four-phonon and isotope scattering, and wave-like tunnelling between branches, on forces from r²SCAN", "program": "The DFT code, phono3py 4.13 and FourPhonon 1.3, with our own scripts for the force constants", "known_error": "In our test of r²SCAN near 300 K on 44 crystals that are bonded in three dimensions, it lay typically 13% above single crystals' measured values and 50% above polycrystals', and one in ten was off by a factor of 2."}, "notes": ["The conductivity is a mean over directions, for the perfect lattice as it is at 0 K, whether or not that survives to this temperature.", "The force constants were fitted to the forces in 70 randomly displaced supercells, with Born charges found by perturbation theory with r²SCAN.", "The strongest bonds set the cubic forces' share, which says little of a loosely held atom.", "The carriers' medians are weighted by the heat that each mode carries, and that of the free path needn't be the product of the other two. These medians follow whichever modes still carry the heat, so more scattering can raise them.", "Branches are counted from the lowest at each wavevector.", "The phonons' mesh has 4,913 wavevectors, and a listed mode's share of the heat is that of all its equivalent wavevectors together. The modes nearest Γ also stand for the longer waves that the mesh misses, so their shares, and those of the lowest frequencies, depend on the mesh.", "Tunnelling between branches is in the conductivity, and is left out of the shares of the heat and of the medians.", "The grains' walls are taken to scatter every phonon.", "Wavevectors q are in the reciprocal axes of the conventional cell.", "The remaining notes are on the crystal's structure and ground state.", "The gap in r²SCAN is typically 20 to 30% too narrow, by our tests."], "structure": {"cell": {"a": 5.69}, "sites": [["Li", "8c", 0.25, 0.25, 0.25], ["S", "4a", 0, 0, 0]], "relaxed_in": "r²SCAN", "starting_structure": "a measured one from the Crystallography Open Database"}, "values": {"conductivity_W_per_m_K": 14, "isotopically_pure_conductivity_W_per_m_K": 14, "conductivity_in_100_nm_grains_W_per_m_K": 9.5, "frequency_below_which_heat_is_carried_in_100_nm_grains_cm-1": {"50%": 160, "90%": 324}, "percent_of_heat_by_the_lowest_three_branches_in_100_nm_grains": 79, "lattice_thermal_diffusivity_mm2_per_s": 6.2, "isochoric_heat_capacity_MJ_per_m3_K": 2.25, "heat_carriers": {"median_free_path_nm": 17, "median_speed_km_per_s": 4.1, "median_lifetime_ps": 4.2, "percent_of_heat_capacity_that_carries_half_the_heat": 2.9}, "frequency_below_which_heat_is_carried_cm-1": {"50%": 120, "90%": 306}, "percent_of_heat_by_frequency_cm-1": {"0 to 50": 24, "50 to 100": 19, "100 to 150": 18, "150 to 200": 17, "200 to 250": 7, "250 to 300": 4, "300 to 350": 7, "over 350": 4}, "percent_of_heat_by_branch": {"1": 32, "2": 26, "3": 28, "4": 3, "5": 4, "6": 5, "7 to 9": 4}, "modes_that_carry_the_most_heat": [{"branch": 3, "at": "q = (2/17, 0, 0)", "equivalent_wavevectors": 6, "frequency_cm-1": 50, "speed_km_per_s": 7.1, "lifetime_ps": 84, "percent_of_heat": 5.8}, {"branch": 1, "at": "q = (2/17, 2/17, 0)", "equivalent_wavevectors": 12, "frequency_cm-1": 44, "speed_km_per_s": 4.4, "lifetime_ps": 100, "percent_of_heat": 4.5}, {"branch": 2, "at": "q = (1/17, 1/17, 1/17)", "equivalent_wavevectors": 8, "frequency_cm-1": 27, "speed_km_per_s": 4.5, "lifetime_ps": 110, "percent_of_heat": 4.2}, {"branch": 1, "at": "q = (1/17, 1/17, 1/17)", "equivalent_wavevectors": 8, "frequency_cm-1": 27, "speed_km_per_s": 4.5, "lifetime_ps": 110, "percent_of_heat": 4.2}, {"branch": 3, "at": "q = (1/17, 1/17, 1/17)", "equivalent_wavevectors": 8, "frequency_cm-1": 43, "speed_km_per_s": 7.2, "lifetime_ps": 26, "percent_of_heat": 2.7}, {"branch": 3, "at": "q = (3/17, 1/17, 1/17)", "equivalent_wavevectors": 24, "frequency_cm-1": 82, "speed_km_per_s": 6.9, "lifetime_ps": 9.8, "percent_of_heat": 1.9}, {"branch": 1, "at": "q = (3/17, 3/17, 1/17)", "equivalent_wavevectors": 24, "frequency_cm-1": 67, "speed_km_per_s": 4.1, "lifetime_ps": 28, "percent_of_heat": 1.8}, {"branch": 2, "at": "q = (3/17, 1/17, 1/17)", "equivalent_wavevectors": 24, "frequency_cm-1": 52, "speed_km_per_s": 4.5, "lifetime_ps": 16, "percent_of_heat": 1.4}], "heat_capacity_weighted_anharmonic_linewidth_percent_of_frequency": 1.5, "cubic_forces_at_classical_thermal_displacements_percent_of_harmonic": 23, "four_phonon_percent_of_heat_carrying_phonons_scattering": 9, "tunnelling_percent_of_conductivity": 2}, "ground_state": {"method": "r²SCAN", "program": "dft", "energy_above_hull_meV_per_atom": 0, "magnetic_order": "none"}, "notes_on_the_results": {"notes": ["The conductivity would be 12% higher without four-phonon scattering, and 2% lower in the relaxation-time approximation.", "Our own correction for the longest sound waves, which phono3py's mesh samples poorly, gives 9% of the conductivity.", "By the fitted force constants, the lowest optical mode at Γ is 332 cm⁻¹, with 70% of its kinetic energy on Li and 30% on S; and the lowest mode of the waves that double the cell, at L, is 146 cm⁻¹, moving the atoms mostly across the wavevector, with 83% of its kinetic energy on S and 17% on Li.", "A separate calculation of its harmonic spectrum, by frozen waves, found no imaginary mode at its own wavevectors."]}, "run_times": {"this_property": ["Drawing of randomly displaced supercells: 1 s on 4 vCPUs (AMD EPYC).", "r²SCAN single point, 70 runs: from 6 s (21 atoms, 18 k-points) to 12 s (30 atoms, 18 k-points) on 4 vCPUs (AMD EPYC), summing to 11 min.", "r²SCAN single point, 4 runs (30 atoms): from 6 s (36 k-points) to 9 s (48 k-points) on 16 vCPUs (AMD EPYC), summing to 29 s.", "r²SCAN DFPT permittivity and Born charges with their ground state (3 atoms, 6×6×6 k-mesh, further k-points of its own for the field's response): 5 s on 4 vCPUs (AMD EPYC).", "phono3py and FourPhonon, phonon Boltzmann transport with three-phonon scattering and randomly sampled four-phonon processes, after a fit of force constants to given forces (3 atoms, 4,913 three-phonon q-points): 79 s on 16 vCPUs (Intel Xeon).", "Together these used 72 vCPU-minutes."]}}